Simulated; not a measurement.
{"material": "amorphous SiO₂/largely crystalline HfO₂ with an oxide layer of 50% Gd and 50% Ho", "family": "dipole layers between amorphous silica and largely crystalline hafnia", "design": {"dopant": "Ho", "codopant": "Gd", "share": 50}, "added_cations_1e14_per_cm2": {"Gd": 3.63, "Ho": 3.63}, "method": "Learned potentials made this structure. NEP89 quenched the two films, and PET-MAD relaxed them, and then, with every mass set to 25 u, melted the middle of the stack at 5000 K, held it at 3200 K for 4.5 ps, cooled it to 1400 K in 9 ps and then to 100 K, and relaxed it. r²SCAN in VASP at 420 eV (PAW, Γ point, dipole correction) then relaxed it for up to 12 steps, towards 0.12 eV/Å. Atoms tagged 0 stayed where the potentials put them, and those tagged 2 moved as one body. A threshold shift is the vacuum step of a blank, which is the same stack with a layer of HfO₂, less this stack's. The learned potential is poor for open 4f shells, so it melted Y in place of Gd, and only the DFT relaxation tells the two apart. There Gd is trivalent, with its 4f electrons held in the core, so their levels are left out of the gap. The learned potential is poor for open 4f shells, so it melted Y in place of Ho, and only the DFT relaxation tells the two apart. There Ho is trivalent, with its 4f electrons held in the core, so their levels are left out of the gap. Our DFT code has no PAW file of Eu, Gd or Yb with 4f in the core, so VASP calculated these cells. The undoped ones are our DFT code's.", "check_against_measurements": "This method missed its check: for six elements, differences between mean shifts were 0.32 V off, where 0.25 was allowed and predicting no change gives 0.44. That supports a large change's direction, and not its size. The other quantities are unchecked. Measured with Gd alone, in other stacks: about −0.35 V from a cap of unknown dose, though +0.11 V without the gate's silicon overlayer (Caraveo-Frescas et al., Applied Physics Letters, 2012). No measured shift was compared for Ho.", "limits": "There is no silicon channel, gate metal or fixed charge, and the layer was put at the interface by hand. The potentials have no explicit long-range electrostatics. PET-MAD's energies favour large dipoles more than r²SCAN's do, so it probably exaggerates differences between layers. The slab's free faces can set its gap. The melt's height is fixed by an assumed volume for each oxide, which the added thickness mostly repeats.", "note": "This is one small glass. Its step scatters from glass to glass by 0.6 to 1.2 V, depending on the layer, so only the mean of many is a prediction. A state's shares are of its weight inside VASP's PAW spheres, and another division would give other shares.", "caution": "Some of these results are doubtful; see the notes after them.", "zero_of_the_shifts": "The blank only adds HfO₂ to HfO₂, which should shift nothing, yet its vacuum step lies 0.26 ± 0.05 V from that of the stack with no layer, for an unknown cause. So the zero of these shifts is unsure by about that much, and those from the blank were mostly more negative than the measured ones.", "threshold_shift_of_all_cells_V": {"mean": -0.358, "standard_error": 0.07, "cells": 127, "mean_from_the_stack_with_no_layer": -0.099}, "r2SCAN": {"vacuum_step_hafnia_less_silica_eV": -0.492, "slab_gap_eV": 4.441, "highest_filled_state_shares": {"Si": 0.0, "O": 0.95, "Hf": 0.05, "Ho": 0.0, "Gd": 0.0}, "lowest_empty_state_shares": {"Si": 0.11, "O": 0.35, "Hf": 0.08, "Ho": 0.16, "Gd": 0.31}, "threshold_shift_V": -1.425, "largest_force_left_eV_per_angstrom": 0.376, "dopants": {"Gd": {"effective_coordination_number": 5.32, "oxygen_bond_angstrom": 2.313, "share_of_its_oxygens_on_Si": 0.57, "share_of_its_oxygens_on_Hf": 0.38}, "Ho": {"effective_coordination_number": 5.47, "oxygen_bond_angstrom": 2.274, "share_of_its_oxygens_on_Si": 0.36, "share_of_its_oxygens_on_Hf": 0.59}}, "Si_O_Si_bridges": 41, "oxygens_on_one_Si": 14, "O_O_bonds": 0}, "structure_from_the_learned_potentials": {"cell_angstrom": [10.5, 10.5, 29.0], "elements": "Si Si O O Si O Si O O O O O Si O O O Si O O O O Si O O Si O O O O O Si O O O O O O Si O O Si O O O Si O O O O O O Si O Si O O O Si O Si Si O Si Si Si Si Si O Si O Si O O O O Hf O Hf O O Hf O O Hf Hf Hf O Hf Hf O Hf O O O O O O O O Hf Hf O O O Hf Hf O Hf O O O O O Hf O O Hf Hf O O O Hf O O O O O Hf O O O Hf Hf O O O O Hf Hf Hf O O O O O O Ho O Gd O Ho O O Ho O O Ho O Gd Gd Gd O O O", "tags": "11101100101010010100111100111001100011101110011100100000011110100000011022212222111112112111122221212221221222112112221111211121112221221121212111111111111111111111", "positions_angstrom": [[8.125, 8.89, 16.71], [0.219, 4.567, 11.332], [9.413, 7.537, 9.934], [8.092, 8.083, 7.643], [0.147, 2.497, 8.911], [9.778, 8.112, 12.652], [3.524, 4.917, 7.668], [3.116, 3.634, 6.724], [2.919, 1.039, 10.453], [4.098, 6.416, 5.176], [1.616, 5.472, 11.142], [0.769, 2.7, 5.747], [3.155, 1.84, 11.852], [2.774, 8.664, 6.146], [2.64, 6.227, 7.309], [7.573, 1.482, 9.668], [5.498, 5.743, 5.809], [0.353, 3.416, 10.209], [1.29, 6.825, 5.221], [4.812, 10.078, 5.74], [4.947, 9.978, 10.57], [5.932, 5.353, 11.752], [0.385, 1.76, 15.061], [3.177, 3.42, 11.586], [6.309, 0.128, 5.935], [5.06, 5.32, 7.315], [6.699, 10.479, 12.601], [4.367, 5.672, 11.405], [3.322, 4.619, 9.233], [6.863, 2.955, 7.378], [2.055, 2.389, 6.703], [5.075, 1.721, 9.078], [4.691, 1.422, 12.323], [10.346, 6.828, 7.562], [1.585, 2.335, 8.262], [8.13, 5.674, 8.656], [0.539, 10.13, 13.717], [8.899, 0.862, 10.429], [8.967, 9.823, 10.915], [6.619, 6.899, 5.752], [1.486, 0.787, 14.364], [2.133, 1.555, 13.045], [6.914, 6.51, 11.097], [3.594, 10.123, 8.176], [2.75, 7.057, 5.915], [9.252, 5.177, 11.025], [6.745, 4.2, 10.695], [10.112, 1.064, 9.394], [6.418, 1.572, 5.175], [9.166, 7.465, 5.321], [8.907, 1.67, 11.808], [3.431, 10.082, 6.569], [10.021, 4.987, 5.81], [7.791, 7.989, 6.035], [2.642, 0.963, 6.205], [6.151, 4.342, 5.201], [6.517, 0.387, 7.52], [5.159, 10.258, 12.192], [2.583, 0.152, 15.311], [4.126, 0.426, 9.51], [3.097, 4.826, 10.811], [9.66, 3.036, 7.73], [7.851, 5.416, 10.268], [9.029, 7.041, 8.482], [10.364, 6.546, 5.951], [6.956, 3.012, 5.745], [6.589, 1.735, 8.405], [8.534, 3.008, 5.348], [9.867, 3.431, 6.156], [8.314, 10.169, 15.74], [10.001, 8.525, 11.094], [7.341, 9.453, 5.482], [5.953, 7.367, 23.818], [8.346, 9.116, 21.811], [3.146, 0.366, 23.766], [5.499, 3.827, 18.376], [5.624, 2.117, 22.008], [9.762, 0.363, 22.297], [5.953, 0.367, 23.819], [3.096, 9.117, 21.809], [0.288, 7.416, 18.605], [9.27, 1.899, 17.988], [6.957, 3.902, 19.839], [2.777, 2.18, 19.677], [10.369, 3.616, 14.737], [7.097, 9.116, 23.396], [4.238, 7.373, 20.048], [8.123, 2.124, 19.693], [4.511, 7.366, 22.292], [9.511, 5.812, 18.242], [2.846, 9.155, 19.693], [8.127, 7.484, 15.978], [1.638, 6.048, 17.932], [5.624, 5.616, 22.006], [3.095, 2.118, 21.81], [0.704, 0.363, 23.822], [3.095, 5.62, 21.81], [6.923, 0.246, 19.809], [8.394, 3.867, 23.771], [8.11, 5.606, 19.666], [1.849, 5.614, 23.397], [5.953, 3.868, 23.82], [0.374, 9.115, 22.009], [6.848, 8.983, 17.813], [7.098, 5.616, 23.397], [1.848, 2.114, 23.397], [1.252, 4.405, 15.839], [7.098, 2.115, 23.397], [0.703, 3.864, 23.825], [3.144, 3.866, 23.765], [6.938, 7.386, 19.84], [4.16, 5.527, 18.128], [8.345, 2.117, 21.812], [5.443, 7.317, 18.298], [1.343, 9.156, 18.171], [3.145, 7.367, 23.768], [9.761, 7.364, 22.297], [4.512, 3.867, 22.293], [7.952, 1.961, 14.121], [1.688, 7.396, 20.062], [1.403, 1.985, 18.105], [2.851, 5.634, 19.712], [0.373, 5.614, 22.01], [6.676, 2.077, 18.242], [1.717, 3.972, 19.693], [9.49, 7.475, 20.188], [0.373, 2.115, 22.012], [5.382, 0.424, 18.338], [4.216, 3.911, 20.165], [9.444, 3.803, 20.077], [0.705, 7.364, 23.822], [1.85, 9.113, 23.396], [9.761, 3.864, 22.298], [2.542, 7.568, 14.92], [8.394, 7.367, 23.771], [8.394, 0.365, 23.769], [4.184, 0.313, 20.119], [8.025, 9.085, 19.739], [4.513, 0.368, 22.294], [0.287, 0.413, 18.515], [5.623, 9.117, 22.006], [9.489, 0.323, 20.114], [8.345, 5.618, 21.812], [8.783, 4.072, 15.82], [6.232, 4.735, 13.197], [0.178, 4.162, 12.873], [0.226, 3.917, 18.052], [1.674, 0.379, 20.004], [7.425, 1.924, 16.168], [4.187, 9.115, 18.072], [8.789, 10.372, 13.486], [6.747, 5.669, 18.022], [1.077, 8.745, 10.972], [7.03, 5.552, 15.778], [4.23, 9.361, 13.151], [5.917, 3.762, 16.363], [2.94, 5.905, 16.155], [4.179, 2.15, 18.247], [1.585, 8.369, 13.057], [4.188, 9.255, 15.483], [6.888, 2.423, 12.395], [5.09, 7.115, 16.248], [9.3, 9.029, 17.966], [5.583, 0.399, 16.342]]}, "structure_after_r2SCAN": {"cell_angstrom": [10.5, 10.5, 29.0], "elements": "Si Si O O Si O Si O O O O O Si O O O Si O O O O Si O O Si O O O O O Si O O O O O O Si O O Si O O O Si O O O O O O Si O Si O O O Si O Si Si O Si Si Si Si Si O Si O Si O O O O Hf O Hf O O Hf O O Hf Hf Hf O Hf Hf O Hf O O O O O O O O Hf Hf O O O Hf Hf O Hf O O O O O Hf O O Hf Hf O O O Hf O O O O O Hf O O O Hf Hf O O O O Hf Hf Hf O O O O O O Ho O Gd O Ho O O Ho O O Ho O Gd Gd Gd O O O", "tags": "11101100101010010100111100111001100011101110011100100000011110100000011022212222111112112111122221212221221222112112221111211121112221221121212111111111111111111111", "positions_angstrom": [[7.864, 8.841, 16.41], [0.181, 4.525, 11.312], [9.378, 7.434, 9.961], [8.092, 8.083, 7.643], [0.141, 2.468, 8.895], [9.667, 8.21, 12.601], [3.524, 4.917, 7.668], [3.116, 3.634, 6.724], [2.914, 1.067, 10.442], [4.098, 6.416, 5.176], [1.562, 5.442, 11.109], [0.769, 2.7, 5.747], [3.168, 1.894, 11.83], [2.774, 8.664, 6.146], [2.64, 6.227, 7.309], [7.565, 1.521, 9.672], [5.498, 5.743, 5.809], [0.312, 3.367, 10.198], [1.29, 6.825, 5.221], [4.812, 10.078, 5.74], [4.964, 10.004, 10.501], [5.887, 5.403, 11.702], [0.318, 1.712, 15.045], [3.234, 3.467, 11.562], [6.309, 0.128, 5.935], [5.06, 5.32, 7.315], [6.678, 10.497, 12.543], [4.329, 5.742, 11.347], [3.29, 4.607, 9.218], [6.863, 2.955, 7.378], [2.055, 2.389, 6.703], [5.063, 1.746, 9.047], [4.694, 1.43, 12.276], [10.346, 6.828, 7.562], [1.585, 2.335, 8.262], [8.13, 5.674, 8.656], [0.41, 10.333, 13.334], [8.904, 0.797, 10.337], [8.864, 9.737, 10.697], [6.619, 6.899, 5.752], [1.357, 0.824, 14.195], [2.152, 1.687, 13.037], [6.898, 6.554, 11.082], [3.594, 10.123, 8.176], [2.75, 7.057, 5.915], [9.201, 5.123, 11.027], [6.689, 4.253, 10.642], [10.099, 1.01, 9.29], [6.418, 1.572, 5.175], [9.166, 7.465, 5.321], [8.949, 1.546, 11.739], [3.431, 10.082, 6.569], [10.021, 4.987, 5.81], [7.791, 7.989, 6.035], [2.642, 0.963, 6.205], [6.151, 4.342, 5.201], [6.517, 0.387, 7.52], [5.143, 10.274, 12.12], [2.37, -0.144, 14.95], [4.113, 0.456, 9.486], [3.063, 4.861, 10.789], [9.66, 3.036, 7.73], [7.834, 5.455, 10.258], [9.029, 7.041, 8.482], [10.364, 6.546, 5.951], [6.956, 3.012, 5.745], [6.589, 1.735, 8.405], [8.534, 3.008, 5.348], [9.867, 3.431, 6.156], [8.094, 10.143, 15.462], [9.947, 8.514, 11.038], [7.341, 9.453, 5.482], [5.585, 7.375, 23.487], [7.977, 9.124, 21.48], [2.777, 0.374, 23.434], [5.176, 3.84, 18.096], [5.256, 2.125, 21.676], [9.394, 0.371, 21.965], [5.584, 0.375, 23.487], [2.728, 9.126, 21.477], [-0.026, 7.426, 18.31], [8.899, 1.846, 17.684], [6.624, 3.912, 19.557], [2.414, 2.207, 19.362], [9.989, 3.434, 14.569], [6.729, 9.124, 23.064], [3.894, 7.364, 19.73], [7.79, 2.131, 19.397], [4.143, 7.375, 21.96], [9.206, 5.836, 17.983], [2.514, 9.158, 19.379], [7.884, 7.457, 15.643], [1.328, 6.096, 17.616], [5.256, 5.624, 21.675], [2.727, 2.126, 21.478], [0.335, 0.371, 23.49], [2.727, 5.628, 21.478], [6.586, 0.208, 19.473], [8.025, 3.876, 23.439], [7.781, 5.599, 19.369], [1.481, 5.622, 23.065], [5.584, 3.876, 23.489], [0.006, 9.123, 21.677], [6.572, 8.892, 17.478], [6.73, 5.624, 23.065], [1.48, 2.122, 23.065], [0.871, 4.33, 15.663], [6.73, 2.124, 23.065], [0.335, 3.873, 23.493], [2.776, 3.874, 23.433], [6.605, 7.382, 19.551], [3.833, 5.512, 17.817], [7.977, 2.126, 21.481], [5.15, 7.276, 18.021], [1.032, 9.167, 17.878], [2.777, 7.375, 23.436], [9.393, 7.372, 21.965], [4.144, 3.876, 21.961], [8.116, 2.14, 13.97], [1.353, 7.405, 19.76], [1.037, 2.002, 17.844], [2.507, 5.644, 19.392], [0.005, 5.622, 21.678], [6.32, 2.095, 18.009], [1.385, 4.011, 19.349], [9.157, 7.505, 19.876], [0.004, 2.123, 21.68], [5.037, 0.471, 18.099], [3.868, 3.918, 19.847], [9.095, 3.791, 19.752], [0.337, 7.372, 23.49], [1.482, 9.121, 23.064], [9.393, 3.872, 21.966], [2.377, 7.401, 14.681], [8.026, 7.375, 23.44], [8.026, 0.373, 23.438], [3.835, 0.316, 19.812], [7.706, 9.067, 19.426], [4.144, 0.376, 21.962], [-0.038, 0.414, 18.233], [5.255, 9.125, 21.674], [9.144, 0.328, 19.806], [7.977, 5.627, 21.48], [8.514, 4.06, 15.729], [6.191, 4.8, 13.152], [0.111, 4.068, 12.824], [-0.126, 3.943, 17.732], [1.347, 0.378, 19.695], [7.133, 1.915, 15.943], [3.919, 9.11, 17.79], [8.745, 10.237, 13.341], [6.435, 5.646, 17.759], [1.013, 8.714, 10.86], [6.777, 5.521, 15.518], [4.18, 9.344, 13.0], [5.618, 3.743, 16.102], [2.579, 5.728, 15.887], [3.833, 2.157, 17.949], [1.648, 8.56, 12.981], [4.126, 9.118, 15.35], [6.949, 2.414, 12.23], [4.903, 7.051, 15.988], [9.008, 9.007, 17.669], [5.349, 0.398, 16.115]]}, "notes_on_the_results": {"known_limit": "Where our DFT code holds a lanthanide's 4f shell in the core, it uses pslibrary's PAW files with an added f projector. That projector was set by agreement with VASP, so a repeat in VASP isn't wholly independent. "}, "run_times": ["melt and quench of 2 cells with the learned potential PET-MAD, 64 runs (164 atoms): 2,110 to 5,670 s each on 4 vCPUs (AMD EPYC, Intel Xeon).", "r²SCAN relaxation in VASP, 128 runs (164 atoms): 1,532 to 10,243 s each on 16 vCPUs (AMD EPYC, Intel Xeon).", "HSE06 single point in VASP, 4 runs (164 atoms): 1,679 to 2,540 s each on 16 vCPUs (AMD EPYC, Intel Xeon)."]}